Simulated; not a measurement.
{"material": "amorphous SiO₂/largely crystalline HfO₂ with an oxide layer of 75% Eu and 25% Pr", "family": "dipole layers between amorphous silica and largely crystalline hafnia", "design": {"dopant": "Eu", "codopant": "Pr", "share": 25}, "added_cations_1e14_per_cm2": {"Eu": 5.44, "Pr": 1.81}, "method": "Learned potentials made this structure. NEP89 quenched the two films, and PET-MAD relaxed them, and then, with every mass set to 25 u, melted the middle of the stack at 5000 K, held it at 3200 K for 4.5 ps, cooled it to 1400 K in 9 ps and then to 100 K, and relaxed it. r²SCAN in VASP at 420 eV (PAW, Γ point, dipole correction) then relaxed it for up to 12 steps, towards 0.12 eV/Å. Atoms tagged 0 stayed where the potentials put them, and those tagged 2 moved as one body. A threshold shift is the vacuum step of a blank, which is the same stack with a layer of HfO₂, less this stack's. The learned potential is poor for open 4f shells, so it melted Y in place of Eu, and only the DFT relaxation tells the two apart. There Eu is trivalent, with its 4f electrons held in the core, so their levels are left out of the gap. The learned potential is poor for open 4f shells, so it melted La in place of Pr, and only the DFT relaxation tells the two apart. There Pr is trivalent, with its 4f electrons held in the core, so their levels are left out of the gap. Our DFT code has no PAW file of Eu, Gd or Yb with 4f in the core, so VASP calculated these cells. The undoped ones are our DFT code's.", "check_against_measurements": "This method missed its check: for six elements, differences between mean shifts were 0.32 V off, where 0.25 was allowed and predicting no change gives 0.44. That supports a large change's direction, and not its size. The other quantities are unchecked. No measured shift was compared for Eu. No measured shift was compared for Pr.", "limits": "There is no silicon channel, gate metal or fixed charge, and the layer was put at the interface by hand. The potentials have no explicit long-range electrostatics. PET-MAD's energies favour large dipoles more than r²SCAN's do, so it probably exaggerates differences between layers. The slab's free faces can set its gap. The melt's height is fixed by an assumed volume for each oxide, which the added thickness mostly repeats.", "note": "This is one small glass. Its step scatters from glass to glass by 0.6 to 1.2 V, depending on the layer, so only the mean of many is a prediction. A state's shares are of its weight inside VASP's PAW spheres, and another division would give other shares.", "caution": "Some of these results are doubtful; see the notes after them.", "zero_of_the_shifts": "The blank only adds HfO₂ to HfO₂, which should shift nothing, yet its vacuum step lies 0.26 ± 0.05 V from that of the stack with no layer, for an unknown cause. So the zero of these shifts is unsure by about that much, and those from the blank were mostly more negative than the measured ones.", "threshold_shift_of_all_cells_V": {"mean": -0.383, "standard_error": 0.066, "cells": 128, "mean_from_the_stack_with_no_layer": -0.118}, "r2SCAN": {"vacuum_step_hafnia_less_silica_eV": -0.531, "slab_gap_eV": 4.075, "highest_filled_state_shares": {"Si": 0.0, "O": 0.94, "Hf": 0.06, "Eu": 0.0, "Pr": 0.0}, "lowest_empty_state_shares": {"Si": 0.0, "O": 0.21, "Hf": 0.75, "Eu": 0.02, "Pr": 0.01}, "threshold_shift_V": -1.07, "largest_force_left_eV_per_angstrom": 0.179, "dopants": {"Eu": {"effective_coordination_number": 5.14, "oxygen_bond_angstrom": 2.295, "share_of_its_oxygens_on_Si": 0.48, "share_of_its_oxygens_on_Hf": 0.6}, "Pr": {"effective_coordination_number": 3.96, "oxygen_bond_angstrom": 2.302, "share_of_its_oxygens_on_Si": 0.75, "share_of_its_oxygens_on_Hf": 0.5}}, "Si_O_Si_bridges": 40, "oxygens_on_one_Si": 16, "O_O_bonds": 0}, "structure_from_the_learned_potentials": {"cell_angstrom": [10.5, 10.5, 29.0], "elements": "Si Si Si Si O Si O O O O O O O O Si O Si O O O O Si Si O Si O Si Si O Si O Si O O Si O O Si Si O Si O O O Si O Si O O O O O O O O Si O O O Si O O O O O O Si O O O Si O O O O Hf Hf Hf O O Hf O Hf O Hf O O Hf O O Hf Hf O O Hf Hf O O Hf Hf O O O O Hf O O Hf O Hf O O Hf O O O O O O O Hf O O O O Hf Hf O O O O O Hf Hf O O O O O O O O Hf Hf O Eu Eu O O O Eu Eu Eu Pr O O O O O Pr O O Eu O", "tags": "10110101010010101001100110010000001010010001110011011111001011010101111012222222211112211112212111111122111221212121221211121121221112221212222211111111111111111111", "positions_angstrom": [[7.012, 9.212, 9.948], [0.029, 0.477, 6.089], [2.975, 2.6, 11.589], [1.321, 1.166, 9.722], [0.359, 4.674, 5.45], [7.362, 2.756, 10.837], [9.82, 3.483, 7.472], [9.719, 3.968, 11.945], [0.684, 6.24, 7.659], [7.09, 7.625, 10.024], [0.181, 1.954, 5.437], [3.672, 9.9, 7.741], [10.087, 7.336, 10.276], [10.15, 7.222, 5.461], [4.939, 3.598, 9.355], [7.643, 7.976, 5.539], [10.318, 6.12, 9.102], [6.54, 6.491, 7.337], [8.519, 3.264, 5.169], [5.867, 9.922, 9.052], [9.15, 9.253, 12.101], [5.299, 6.483, 8.349], [2.772, 0.63, 7.14], [2.862, 9.617, 13.867], [7.931, 10.39, 12.255], [7.267, 3.893, 7.391], [9.726, 9.904, 8.61], [4.42, 6.955, 13.873], [4.418, 3.445, 7.84], [9.18, 8.419, 5.965], [9.658, 9.838, 5.29], [4.358, 3.107, 6.27], [4.987, 6.878, 5.258], [2.139, 1.494, 8.368], [0.434, 3.752, 10.973], [1.559, 10.446, 6.297], [10.003, 0.034, 15.367], [0.732, 6.16, 6.029], [6.57, 6.749, 5.748], [4.704, 7.718, 9.177], [3.713, 6.039, 5.921], [9.44, 8.628, 7.584], [3.912, 6.239, 7.525], [6.032, 2.524, 9.886], [4.35, 9.314, 9.103], [5.757, 5.98, 13.821], [8.556, 4.02, 8.346], [9.779, 0.637, 7.533], [3.737, 2.243, 12.947], [0.245, 7.222, 12.872], [2.232, 6.563, 5.528], [0.335, 2.385, 10.069], [5.485, 5.206, 9.453], [8.212, 6.698, 12.364], [8.416, 3.201, 9.696], [9.486, 7.586, 11.876], [7.074, 5.351, 5.098], [8.817, 5.601, 8.669], [6.959, 3.97, 11.849], [9.993, 3.36, 5.86], [0.639, 4.994, 9.938], [2.339, 1.2, 11.002], [3.708, 4.437, 5.573], [0.543, 10.2, 9.571], [3.584, 1.677, 6.181], [1.748, 3.598, 11.945], [7.146, 3.866, 5.766], [3.748, 3.437, 10.425], [3.46, 9.512, 10.4], [8.415, 9.948, 9.545], [9.981, 9.167, 16.246], [5.812, 2.971, 5.536], [0.621, 5.56, 16.846], [0.759, 6.719, 23.849], [7.762, 6.719, 23.842], [4.262, 0.1, 22.371], [6.011, 2.765, 23.472], [7.761, 0.102, 22.373], [6.011, 4.235, 22.079], [9.514, 6.764, 21.886], [9.51, 2.764, 23.478], [7.773, 2.412, 19.761], [4.481, 5.105, 17.447], [10.319, 9.567, 17.819], [1.537, 6.058, 18.512], [6.013, 6.763, 21.886], [9.512, 4.235, 22.088], [5.822, 3.178, 19.856], [2.842, 6.741, 14.342], [0.647, 8.113, 15.762], [8.166, 0.822, 15.608], [7.762, 5.35, 22.369], [7.757, 3.912, 23.899], [2.894, 4.542, 18.756], [0.762, 5.352, 22.375], [7.563, 5.884, 18.623], [5.587, 1.03, 19.253], [8.11, 10.071, 20.12], [0.522, 6.147, 14.859], [1.209, 0.711, 18.248], [0.64, 10.375, 20.132], [8.475, 2.69, 15.006], [2.508, 1.516, 21.889], [2.51, 9.488, 22.088], [9.433, 3.582, 19.982], [4.164, 3.253, 20.775], [3.178, 6.811, 17.509], [0.759, 0.102, 22.375], [6.013, 1.512, 21.889], [7.488, 0.722, 18.702], [2.508, 6.766, 21.891], [0.438, 2.444, 19.203], [4.261, 5.351, 22.37], [4.986, 8.164, 14.894], [4.263, 6.717, 23.845], [8.404, 7.578, 18.936], [9.51, 9.487, 22.083], [4.262, 3.91, 23.897], [1.3, 2.048, 16.613], [6.012, 9.484, 22.082], [4.437, 1.155, 17.543], [9.016, 5.951, 14.945], [0.748, 4.766, 20.224], [0.761, 1.47, 23.85], [2.906, 1.634, 18.933], [9.808, 8.783, 19.823], [2.511, 2.764, 23.475], [6.476, 0.436, 16.825], [7.76, 9.161, 23.9], [0.758, 9.162, 23.9], [6.364, 6.057, 16.911], [5.706, 5.139, 19.218], [2.305, 3.174, 20.096], [2.51, 8.014, 23.476], [4.262, 9.159, 23.899], [0.762, 3.912, 23.902], [7.972, 1.438, 11.63], [7.762, 1.469, 23.848], [5.082, 3.092, 17.883], [4.26, 1.468, 23.844], [2.511, 4.237, 22.086], [9.511, 1.515, 21.892], [6.012, 8.013, 23.472], [9.51, 8.013, 23.472], [8.99, 4.473, 18.189], [8.477, 4.317, 13.513], [7.149, 7.189, 15.273], [0.628, 4.18, 14.626], [0.776, 7.525, 19.499], [2.88, 10.168, 17.391], [2.895, 8.502, 15.987], [10.084, 3.368, 16.566], [6.244, 6.24, 11.496], [2.252, 8.53, 12.036], [3.74, 4.398, 15.809], [6.651, 9.722, 11.498], [4.161, 1.373, 15.542], [7.935, 4.977, 20.378], [4.35, 7.368, 12.284], [4.797, 0.216, 13.735], [8.888, 1.476, 17.416], [8.419, 8.744, 16.088], [2.593, 2.918, 14.947], [7.42, 0.078, 13.787]]}, "structure_after_r2SCAN": {"cell_angstrom": [10.5, 10.5, 29.0], "elements": "Si Si Si Si O Si O O O O O O O O Si O Si O O O O Si Si O Si O Si Si O Si O Si O O Si O O Si Si O Si O O O Si O Si O O O O O O O O Si O O O Si O O O O O O Si O O O Si O O O O Hf Hf Hf O O Hf O Hf O Hf O O Hf O O Hf Hf O O Hf Hf O O Hf Hf O O O O Hf O O Hf O Hf O O Hf O O O O O O O Hf O O O O Hf Hf O O O O O Hf Hf O O O O O O O O Hf Hf O Eu Eu O O O Eu Eu Eu Pr O O O O O Pr O O Eu O", "tags": "10110101010010101001100110010000001010010001110011011111001011010101111012222222211112211112212111111122111221212121221211121121221112221212222211111111111111111111", "positions_angstrom": [[7.051, 9.297, 9.929], [0.029, 0.477, 6.089], [3.006, 2.662, 11.524], [1.328, 1.166, 9.74], [0.359, 4.674, 5.45], [7.38, 2.804, 10.846], [9.82, 3.483, 7.472], [9.721, 4.036, 12.005], [0.684, 6.24, 7.659], [7.205, 7.727, 9.865], [0.181, 1.954, 5.437], [3.672, 9.9, 7.741], [10.177, 7.397, 10.154], [10.15, 7.222, 5.461], [4.946, 3.629, 9.343], [7.643, 7.976, 5.539], [10.334, 6.115, 9.084], [6.54, 6.491, 7.337], [8.519, 3.264, 5.169], [5.847, 10.014, 9.125], [9.409, 9.382, 11.962], [5.299, 6.483, 8.349], [2.772, 0.63, 7.14], [3.407, 9.91, 13.856], [8.152, 10.426, 12.19], [7.267, 3.893, 7.391], [9.726, 9.904, 8.61], [4.891, 7.042, 13.851], [4.418, 3.445, 7.84], [9.18, 8.419, 5.965], [9.658, 9.838, 5.29], [4.358, 3.107, 6.27], [4.987, 6.878, 5.258], [2.139, 1.494, 8.368], [0.415, 3.756, 11.016], [1.559, 10.446, 6.297], [10.612, 0.385, 15.038], [0.732, 6.16, 6.029], [6.57, 6.749, 5.748], [4.756, 7.75, 9.151], [3.713, 6.039, 5.921], [9.44, 8.628, 7.584], [3.912, 6.239, 7.525], [6.026, 2.562, 9.923], [4.361, 9.336, 9.104], [6.274, 6.119, 13.733], [8.556, 4.02, 8.346], [9.779, 0.637, 7.533], [3.974, 2.406, 12.771], [0.589, 7.415, 12.683], [2.232, 6.563, 5.528], [0.319, 2.361, 10.135], [5.52, 5.217, 9.424], [8.489, 6.918, 12.337], [8.428, 3.211, 9.697], [9.773, 7.727, 11.761], [7.074, 5.351, 5.098], [8.817, 5.601, 8.669], [6.993, 4.019, 11.841], [9.993, 3.36, 5.86], [0.599, 4.968, 9.933], [2.393, 1.238, 10.988], [3.708, 4.437, 5.573], [0.555, 10.209, 9.544], [3.584, 1.677, 6.181], [1.772, 3.62, 11.922], [7.146, 3.866, 5.766], [3.697, 3.51, 10.326], [3.461, 9.535, 10.378], [8.419, 10.076, 9.521], [10.697, 9.568, 16.0], [5.812, 2.971, 5.536], [1.344, 6.01, 16.69], [1.645, 7.171, 23.573], [8.648, 7.171, 23.566], [5.148, 0.552, 22.095], [6.897, 3.217, 23.196], [8.647, 0.554, 22.097], [6.897, 4.687, 21.803], [10.4, 7.216, 21.61], [10.396, 3.216, 23.202], [8.625, 2.756, 19.533], [5.33, 5.498, 17.27], [11.242, 9.93, 17.518], [2.338, 6.386, 18.324], [6.898, 7.215, 21.61], [10.398, 4.688, 21.812], [6.682, 3.562, 19.637], [3.257, 6.945, 14.226], [1.219, 8.447, 15.4], [8.731, 0.992, 15.444], [8.648, 5.802, 22.093], [8.643, 4.364, 23.623], [3.721, 4.876, 18.486], [1.648, 5.804, 22.098], [8.431, 6.253, 18.353], [6.364, 1.443, 19.108], [8.953, 10.394, 19.899], [1.033, 6.411, 14.734], [2.068, 1.073, 18.065], [1.494, 10.743, 19.896], [8.895, 2.875, 14.877], [3.394, 1.968, 21.613], [3.396, 9.94, 21.812], [10.262, 3.937, 19.766], [5.021, 3.698, 20.518], [3.997, 7.143, 17.388], [1.645, 0.554, 22.098], [6.899, 1.964, 21.613], [8.238, 1.04, 18.548], [3.394, 7.218, 21.615], [1.251, 2.82, 18.973], [5.147, 5.803, 22.094], [5.468, 8.3, 14.781], [5.149, 7.169, 23.568], [9.346, 7.914, 18.681], [10.396, 9.939, 21.807], [5.148, 4.362, 23.621], [2.034, 2.322, 16.412], [6.898, 9.936, 21.806], [5.269, 1.527, 17.357], [9.538, 6.179, 14.848], [1.597, 5.157, 19.974], [1.647, 1.922, 23.573], [3.735, 2.053, 18.7], [10.677, 9.117, 19.614], [3.397, 3.216, 23.198], [7.145, 0.659, 16.749], [8.646, 9.613, 23.623], [1.644, 9.614, 23.624], [7.174, 6.464, 16.694], [6.588, 5.518, 18.988], [3.162, 3.57, 19.859], [3.396, 8.467, 23.2], [5.148, 9.611, 23.622], [1.647, 4.364, 23.626], [7.972, 1.482, 11.636], [8.647, 1.921, 23.572], [5.94, 3.472, 17.657], [5.146, 1.92, 23.567], [3.397, 4.689, 21.809], [10.397, 1.967, 21.616], [6.898, 8.465, 23.196], [10.396, 8.465, 23.196], [9.754, 4.762, 17.953], [8.438, 4.596, 13.589], [7.775, 7.71, 14.995], [1.334, 4.49, 14.546], [1.69, 7.938, 19.263], [3.732, 10.569, 17.228], [3.47, 8.812, 15.93], [10.697, 3.555, 16.316], [6.491, 6.318, 11.383], [2.645, 8.605, 12.237], [4.624, 4.88, 15.577], [6.822, 9.716, 11.537], [4.988, 1.803, 15.357], [8.828, 5.396, 20.121], [4.728, 7.432, 12.248], [5.242, 0.542, 13.536], [9.575, 1.652, 17.179], [9.109, 9.182, 15.998], [3.317, 3.356, 14.834], [7.781, 0.043, 13.772]]}, "notes_on_the_results": {"known_limit": "Where our DFT code holds a lanthanide's 4f shell in the core, it uses pslibrary's PAW files with an added f projector. That projector was set by agreement with VASP, so a repeat in VASP isn't wholly independent. "}, "run_times": ["melt and quench of 2 cells with the learned potential PET-MAD, 64 runs (164 atoms): 2,054 to 5,279 s each on 4 vCPUs (AMD EPYC, Intel Xeon).", "r²SCAN relaxation in VASP, 128 runs (164 atoms): 1,186 to 5,922 s each on 16 vCPUs (AMD EPYC, Intel Xeon).", "HSE06 single point in VASP, 4 runs (164 atoms): 1,214 to 2,394 s each on 16 vCPUs (AMD EPYC)."]}